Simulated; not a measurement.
{"material": "amorphous SiO₂/largely crystalline HfO₂ with an oxide layer of 75% Ge and 25% Ce", "family": "dipole layers between amorphous silica and largely crystalline hafnia", "design": {"dopant": "Ge", "codopant": "Ce", "share": 25}, "added_cations_1e14_per_cm2": {"Ce": 1.81, "Ge": 5.44}, "method": "Learned potentials made this structure. NEP89 quenched the two films, and PET-MAD relaxed them, and then, with every mass set to 25 u, melted the middle of the stack at 5000 K, held it at 3200 K for 4.5 ps, cooled it to 1400 K in 9 ps and then to 100 K, and relaxed it. r²SCAN at 500 eV (PAW, Γ point, dipole correction) then relaxed it for up to 12 steps, towards 0.12 eV/Å. Atoms tagged 0 stayed where the potentials put them, and those tagged 2 moved as one body. The undoped stacks' and crystalline oxides' values were calculated beforehand in the DFT code, with the same PAW files. A threshold shift is the vacuum step of a blank, which is the same stack with a layer of HfO₂, less this stack's.", "check_against_measurements": "This method missed its check: for six elements, differences between mean shifts were 0.32 V off, where 0.25 was allowed and predicting no change gives 0.44. That supports a large change's direction, and not its size. The other quantities are unchecked. No measured shift was compared for Ce. No measured shift was compared for Ge.", "limits": "There is no silicon channel, gate metal or fixed charge, and the layer was put at the interface by hand. The potentials have no explicit long-range electrostatics. PET-MAD's energies favour large dipoles more than r²SCAN's do, so it probably exaggerates differences between layers. The slab's free faces can set its gap. The melt's height is fixed by an assumed volume for each oxide, which the added thickness mostly repeats.", "note": "This is one small glass. Its step scatters from glass to glass by 0.6 to 1.2 V, depending on the layer, so only the mean of many is a prediction. A state's shares are as the DFT code divides it among the atoms, and another division would give other shares.", "zero_of_the_shifts": "The blank only adds HfO₂ to HfO₂, which should shift nothing, yet its vacuum step lies 0.26 ± 0.05 V from that of the stack with no layer, for an unknown cause. So the zero of these shifts is unsure by about that much, and those from the blank were mostly more negative than the measured ones.", "threshold_shift_of_all_cells_V": {"mean": -0.281, "standard_error": 0.07, "cells": 121, "mean_from_the_stack_with_no_layer": -0.006}, "r2SCAN": {"vacuum_step_hafnia_less_silica_eV": -2.006, "slab_gap_eV": 1.826, "highest_filled_state_shares": {"O": 0.94, "Si": 0.05, "Hf": 0.0, "Ce": 0.0, "Ge": 0.0}, "lowest_empty_state_shares": {"O": 0.03, "Si": 0.0, "Hf": 0.0, "Ce": 0.97, "Ge": 0.0}, "threshold_shift_V": 0.776, "largest_force_left_eV_per_angstrom": 0.114, "dopants": {"Ce": {"effective_coordination_number": 2.69, "oxygen_bond_angstrom": 2.0, "share_of_its_oxygens_on_Si": 0.43, "share_of_its_oxygens_on_Hf": 0.29}, "Ge": {"effective_coordination_number": 3.95, "oxygen_bond_angstrom": 1.749, "share_of_its_oxygens_on_Si": 0.09, "share_of_its_oxygens_on_Hf": 0.77}}, "Si_O_Si_bridges": 47, "oxygens_on_one_Si": 3, "O_O_bonds": 0}, "structure_from_the_learned_potentials": {"cell_angstrom": [10.5, 10.5, 29.0], "elements": "O Si O O Si Si O O O O O Si O Si O Si O O Si O O O O Si Si O Si O Si O Si O O O Si Si O O Si O O O Si O Si O Si Si Si O O O Si Si O O O Si O O O O O O O Si O O O O O O O O O Hf Hf O O O O O O O O Hf O O O O O O O Hf O O O O O O Hf Hf O O O O Hf O Hf Hf O O O Hf Hf O O O O Hf O O O Hf O Hf O O O Hf Hf Hf O Hf O Hf O Hf Hf Hf Hf O O Hf O Ce O O Ge O O O O Ge O O O Ge Ce Ge O O Ge O O O Ge O", "tags": "100000110010011000101101101111001010101110010001001100001110001000001010212211122222122112221212211112211111122111121221112122222222221111221111111111111111111111111111", "positions_angstrom": [[8.485, 9.366, 9.462], [5.124, 1.172, 6.069], [5.323, 3.706, 8.407], [8.865, 1.651, 5.772], [7.66, 2.62, 6.291], [10.136, 1.412, 6.742], [7.503, 1.802, 12.288], [3.664, 0.551, 10.22], [8.237, 4.099, 6.039], [4.528, 6.225, 8.413], [9.013, 8.223, 14.069], [8.641, 9.618, 7.899], [7.549, 8.554, 5.048], [3.422, 1.075, 11.748], [2.951, 2.634, 11.804], [0.167, 6.698, 8.433], [8.772, 8.165, 7.197], [3.753, 8.69, 8.874], [2.871, 9.991, 9.262], [9.89, 0.076, 7.621], [9.952, 4.384, 9.688], [4.956, 1.082, 12.388], [0.75, 8.021, 7.637], [9.384, 7.939, 12.506], [1.52, 9.267, 11.795], [2.434, 0.303, 7.933], [7.313, 8.777, 10.412], [8.054, 7.928, 11.566], [2.209, 3.602, 10.722], [3.274, 4.359, 9.793], [5.025, 7.752, 8.458], [9.002, 6.321, 5.229], [6.108, 2.004, 10.156], [10.246, 2.674, 7.771], [8.923, 2.589, 11.859], [6.013, 2.256, 8.604], [2.32, 0.084, 12.418], [3.163, 4.462, 7.01], [10.283, 2.868, 9.377], [1.22, 4.71, 11.495], [6.571, 10.078, 10.993], [3.552, 1.296, 5.689], [1.809, 5.321, 6.708], [2.214, 7.936, 12.401], [9.44, 5.14, 6.257], [1.423, 5.681, 8.261], [2.34, 0.419, 6.323], [10.121, 5.317, 11.051], [8.935, 7.883, 5.589], [7.305, 10.165, 7.175], [1.646, 9.44, 10.174], [9.975, 2.053, 12.99], [4.047, 4.688, 8.402], [1.264, 8.144, 6.088], [5.156, 1.198, 7.707], [0.493, 4.634, 5.987], [6.226, 7.919, 9.562], [6.299, 1.08, 11.441], [9.314, 1.996, 10.378], [9.471, 5.82, 7.735], [0.996, 1.225, 5.918], [10.416, 8.448, 5.184], [10.428, 9.137, 12.131], [2.024, 6.709, 5.841], [6.22, 2.295, 5.579], [6.49, 9.203, 6.127], [7.465, 2.416, 7.895], [5.609, 8.139, 6.982], [10.309, 6.738, 10.026], [2.268, 9.375, 5.801], [1.315, 2.584, 9.838], [5.518, 10.246, 5.392], [4.485, 5.106, 23.902], [10.174, 1.569, 20.092], [6.97, 10.355, 22.135], [8.445, 3.356, 23.522], [9.779, 6.817, 19.825], [5.619, 8.676, 20.24], [0.401, 8.546, 20.28], [1.72, 3.352, 22.136], [4.488, 8.604, 23.899], [6.967, 3.356, 22.139], [9.692, 3.364, 21.934], [4.488, 1.605, 23.899], [7.81, 0.108, 18.793], [5.855, 5.106, 22.429], [4.445, 10.357, 21.942], [4.419, 4.084, 18.305], [8.504, 5.376, 19.282], [1.72, 6.852, 22.138], [2.045, 1.6, 23.949], [9.74, 1.607, 23.888], [5.043, 9.996, 18.011], [0.606, 5.103, 22.421], [8.447, 8.307, 19.328], [7.299, 8.606, 23.95], [2.045, 5.1, 23.951], [1.546, 3.188, 19.181], [3.035, 1.435, 20.363], [5.666, 1.445, 20.047], [1.454, 2.461, 17.286], [0.61, 8.601, 22.419], [4.441, 6.858, 21.944], [5.672, 5.196, 20.364], [6.389, 1.765, 17.073], [10.148, 3.686, 17.56], [5.388, 5.131, 14.333], [5.971, 3.218, 14.621], [6.71, 8.678, 18.384], [0.61, 1.602, 22.418], [7.3, 1.604, 23.949], [0.44, 10.034, 18.181], [0.378, 6.817, 18.104], [9.692, 10.165, 19.671], [3.358, 3.439, 20.042], [2.045, 8.603, 23.95], [1.326, 6.554, 15.352], [6.969, 6.855, 22.14], [1.722, 10.353, 22.133], [0.022, 5.479, 16.416], [10.082, 6.434, 12.403], [3.87, 5.339, 13.14], [9.738, 5.108, 23.895], [9.886, 3.518, 19.585], [9.74, 8.604, 23.89], [8.446, 6.854, 23.523], [4.44, 3.361, 21.944], [9.693, 6.856, 21.934], [7.298, 5.105, 23.952], [3.19, 3.351, 23.528], [8.446, 10.354, 23.52], [5.857, 1.605, 22.428], [9.696, 10.356, 21.934], [3.192, 10.351, 23.525], [3.056, 8.664, 19.676], [6.705, 4.931, 18.679], [5.917, 6.815, 18.361], [4.262, 6.792, 19.862], [3.192, 6.851, 23.528], [5.858, 8.606, 22.427], [4.118, 10.416, 19.914], [10.379, 4.314, 14.742], [0.289, 5.127, 20.374], [1.653, 8.403, 18.235], [7.048, 4.546, 16.732], [1.907, 6.111, 13.428], [6.778, 6.486, 14.3], [2.116, 4.244, 16.63], [3.478, 5.175, 17.237], [3.029, 1.247, 17.542], [8.422, 2.129, 15.312], [2.681, 9.061, 16.694], [0.67, 1.743, 15.612], [3.78, 10.385, 16.73], [4.423, 5.651, 15.898], [3.028, 5.322, 20.407], [6.547, 9.306, 13.57], [6.878, 1.578, 18.782], [6.557, 0.192, 14.706], [10.039, 2.612, 14.639], [8.88, 6.498, 16.232], [7.738, 3.043, 19.149], [7.884, 7.48, 15.201], [7.168, 8.714, 16.308], [4.512, 0.238, 15.239], [3.106, 6.638, 18.104], [7.054, 3.021, 15.98], [8.985, 4.223, 11.878]]}, "structure_after_r2SCAN": {"cell_angstrom": [10.5, 10.5, 29.0], "elements": "O Si O O Si Si O O O O O Si O Si O Si O O Si O O O O Si Si O Si O Si O Si O O O Si Si O O Si O O O Si O Si O Si Si Si O O O Si Si O O O Si O O O O O O O Si O O O O O O O O O Hf Hf O O O O O O O O Hf O O O O O O O Hf O O O O O O Hf Hf O O O O Hf O Hf Hf O O O Hf Hf O O O O Hf O O O Hf O Hf O O O Hf Hf Hf O Hf O Hf O Hf Hf Hf Hf O O Hf O Ce O O Ge O O O O Ge O O O Ge Ce Ge O O Ge O O O Ge O", "tags": "100000110010011000101101101111001010101110010001001100001110001000001010212211122222122112221212211112211111122111121221112122222222221111221111111111111111111111111111", "positions_angstrom": [[8.48, 9.379, 9.463], [5.124, 1.172, 6.069], [5.323, 3.706, 8.407], [8.865, 1.651, 5.772], [7.66, 2.62, 6.291], [10.136, 1.412, 6.742], [7.504, 1.835, 12.31], [3.671, 0.561, 10.212], [8.237, 4.099, 6.039], [4.528, 6.225, 8.413], [9.055, 8.262, 14.06], [8.641, 9.618, 7.899], [7.549, 8.554, 5.048], [3.428, 1.091, 11.737], [2.952, 2.65, 11.805], [0.167, 6.698, 8.433], [8.772, 8.165, 7.197], [3.753, 8.69, 8.874], [2.878, 9.995, 9.258], [9.89, 0.076, 7.621], [9.95, 4.39, 9.688], [4.959, 1.099, 12.38], [0.75, 8.021, 7.637], [9.397, 7.966, 12.495], [1.524, 9.292, 11.784], [2.434, 0.303, 7.933], [7.312, 8.791, 10.414], [8.063, 7.942, 11.564], [2.21, 3.614, 10.72], [3.28, 4.371, 9.798], [5.025, 7.752, 8.458], [9.002, 6.321, 5.229], [6.124, 2.005, 10.156], [10.246, 2.674, 7.771], [8.923, 2.635, 11.877], [6.013, 2.256, 8.604], [2.319, 0.108, 12.409], [3.163, 4.462, 7.01], [10.282, 2.874, 9.379], [1.222, 4.722, 11.492], [6.592, 10.092, 11.024], [3.552, 1.296, 5.689], [1.809, 5.321, 6.708], [2.217, 7.963, 12.394], [9.44, 5.14, 6.257], [1.423, 5.681, 8.261], [2.34, 0.419, 6.323], [10.129, 5.334, 11.042], [8.935, 7.883, 5.589], [7.305, 10.165, 7.175], [1.649, 9.453, 10.167], [9.968, 2.146, 13.041], [4.047, 4.688, 8.402], [1.264, 8.144, 6.088], [5.156, 1.198, 7.707], [0.493, 4.634, 5.987], [6.216, 7.937, 9.572], [6.309, 1.097, 11.451], [9.323, 2.017, 10.41], [9.471, 5.82, 7.735], [0.996, 1.225, 5.918], [10.416, 8.448, 5.184], [10.434, 9.168, 12.117], [2.024, 6.709, 5.841], [6.22, 2.295, 5.579], [6.49, 9.203, 6.127], [7.465, 2.416, 7.895], [5.609, 8.139, 6.982], [10.31, 6.746, 10.023], [2.268, 9.375, 5.801], [1.316, 2.596, 9.838], [5.518, 10.246, 5.392], [4.599, 5.296, 23.931], [10.222, 1.76, 20.1], [7.084, 10.544, 22.164], [8.559, 3.545, 23.551], [9.88, 7.006, 19.849], [5.73, 8.857, 20.271], [0.508, 8.729, 20.299], [1.834, 3.541, 22.165], [4.602, 8.793, 23.928], [7.081, 3.546, 22.168], [9.806, 3.553, 21.963], [4.602, 1.794, 23.928], [7.912, 0.304, 18.79], [5.969, 5.296, 22.458], [4.559, 10.547, 21.971], [4.465, 4.269, 18.354], [8.605, 5.569, 19.301], [1.834, 7.041, 22.167], [2.159, 1.789, 23.978], [9.854, 1.797, 23.917], [5.15, 10.2, 18.051], [0.72, 5.292, 22.45], [8.546, 8.503, 19.355], [7.413, 8.796, 23.979], [2.158, 5.289, 23.98], [1.612, 3.368, 19.214], [3.123, 1.604, 20.378], [5.779, 1.61, 20.09], [1.504, 2.621, 17.317], [0.724, 8.791, 22.448], [4.555, 7.047, 21.973], [5.782, 5.385, 20.391], [6.426, 1.932, 17.102], [10.203, 3.864, 17.595], [5.387, 5.264, 14.331], [5.958, 3.351, 14.635], [6.81, 8.862, 18.411], [0.724, 1.791, 22.447], [7.414, 1.794, 23.978], [0.553, 10.237, 18.219], [0.451, 7.011, 18.112], [9.785, 10.352, 19.685], [3.414, 3.627, 20.089], [2.159, 8.793, 23.979], [1.339, 6.698, 15.347], [7.083, 7.044, 22.169], [1.836, 10.542, 22.162], [0.06, 5.658, 16.452], [10.101, 6.466, 12.395], [3.867, 5.457, 13.144], [9.852, 5.297, 23.924], [9.971, 3.718, 19.612], [9.854, 8.793, 23.919], [8.56, 7.043, 23.552], [4.554, 3.55, 21.973], [9.807, 7.046, 21.963], [7.412, 5.294, 23.981], [3.304, 3.54, 23.557], [8.56, 10.543, 23.549], [5.971, 1.794, 22.457], [9.81, 10.545, 21.963], [3.306, 10.541, 23.554], [3.158, 8.846, 19.719], [6.808, 5.132, 18.703], [6.003, 7.008, 18.388], [4.365, 6.975, 19.888], [3.306, 7.041, 23.557], [5.972, 8.795, 22.456], [4.223, 10.595, 19.956], [10.4, 4.48, 14.762], [0.386, 5.324, 20.404], [1.75, 8.582, 18.28], [7.05, 4.716, 16.753], [1.874, 6.152, 13.424], [6.771, 6.627, 14.354], [2.154, 4.41, 16.666], [3.522, 5.338, 17.269], [3.134, 1.489, 17.495], [8.428, 2.339, 15.34], [2.801, 9.27, 16.776], [0.68, 1.931, 15.651], [3.9, 10.595, 16.765], [4.428, 5.781, 15.893], [3.13, 5.51, 20.463], [6.655, 9.402, 13.615], [6.958, 1.762, 18.796], [6.67, 0.323, 14.696], [10.047, 2.78, 14.667], [8.893, 6.638, 16.271], [7.811, 3.229, 19.168], [7.906, 7.614, 15.222], [7.248, 8.876, 16.332], [4.644, 0.388, 15.265], [3.182, 6.806, 18.146], [7.036, 3.197, 15.998], [8.977, 4.27, 11.879]]}, "run_times": ["melt and quench of 2 cells with the learned potential PET-MAD, 64 runs (168 atoms): 2,099 to 6,248 s each on 4 vCPUs (AMD EPYC, Intel Xeon).", "r²SCAN relaxation, 127 runs (168 atoms): 336 to 10,335 s each on 16 vCPUs (AMD EPYC, Intel Xeon).", "HSE06 single point, 4 runs (168 atoms): 605 to 1,280 s each on 16 vCPUs (AMD EPYC, Intel Xeon)."]}